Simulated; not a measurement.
{"formula": "Cs2SrNb2O7", "space_group": "C2/m", "property": "spin–orbit splittings at the band edges", "method": {"name": "r²SCAN with spin–orbit coupling", "program": "dft", "known_error": "In our tests on 11 semiconductors with no atom heavier than tellurium, r²SCAN's split-off energies were typically 5% under the measured ones (in Carrier and Wei, arXiv:cond-mat/0403409), while its gaps are usually too narrow, and its spin splittings have had only one test against measurement (Sakano et al., arXiv:1205.3005)."}, "notes": ["The bands, and so the gap, were made self-consistent with spin–orbit coupling, with no atom moved.", "The crystal has an inversion, which with time reversal keeps every level twofold, so no band's spins are split.", "Coordinates of k are in the reciprocal axes of the conventional cell.", "The remaining notes are on the crystal's structure and ground state.", "The gap in r²SCAN is typically 20 to 30% too narrow, by our tests."], "structure": {"cell": {"a": 5.715, "b": 5.71, "c": 12.297, "beta": 103.19}, "sites": [["Cs", "4i", 0.1918, 0, 0.3804], ["Sr", "2a", 0, 0, 0], ["Nb", "4i", 0.4019, 0, 0.8266], ["O", "2b", 0, 0.5, 0], ["O", "4i", 0.3389, 0, 0.6725], ["O", "8j", 0.1748, 0.2503, 0.8417]], "relaxed_in": "r²SCAN", "starting_structure": "a calculated one from the Alexandria database"}, "values": {"r²SCAN_gap_without_the_coupling_eV": 2.16, "r²SCAN_gap_with_the_coupling_eV": 2.15, "valence_top_at": "zone-boundary point k = (0, 1, 0)", "conduction_bottom_at": "Γ", "valence_spin_splitting_meV": 0, "valence_spin_splitting_coefficient_α_eV_Å": 0, "conduction_spin_splitting_meV": 0, "conduction_spin_splitting_coefficient_α_eV_Å": 0}, "ground_state": {"method": "r²SCAN", "program": "dft", "energy_above_hull_meV_per_atom": 0, "magnetic_order": "none"}, "notes_on_the_results": {"notes": ["Without the coupling, neither edge is a threefold level that lies clear of the other bands, so no split-off energy is given."]}, "run_times": {"this_property": ["r²SCAN+SOC single point with band energies (12 atoms, 48 k-points, with a search for the band edges over many further k-points): 23 s on 16 vCPUs (Intel Xeon)."]}}